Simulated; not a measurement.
{"formula": "BiFeO3", "space_group": "R-3", "property": "magnetic ground state among collinear orders", "method": {"name": "r²SCAN+U (U = 2.5 eV on Fe)", "program": "dft", "known_error": "On oxides and halides with a U in our tests, it told rightly whether a magnet has a net moment or is an antiferromagnet in 158 of 184, missed measured ordered moments by 0.3 μB on average, and gave an order to 10 of 11 that really have none. Its competing phases and elements may have used any of our builds. Put on one zero, their energies agreed within 0.13 meV per atom in nine of ten, but about one magnetic run in fifty ended in another state."}, "notes": ["The moments are spins alone, and a site's is that within a sphere whose radius is about 0.4 of its atom's shortest bond.", "The values with spin–orbit coupling rest on a further run, with no atom moved and the spins started along c. All the others leave it out.", "In our tests on oxides, the gap in r²SCAN with a U missed measured ones by 0.5 eV on average, and was about as often too wide as too narrow."], "caution": "Some of these results are doubtful; see the notes after them.", "structure": {"cell": {"a": 5.206, "c": 19.946}, "sites": [["Bi", "6c", 0, 0, 0.1047], ["Fe", "6c", 0, 0, 0.3337], ["O", "18f", 0.0007, 0.3541, 0.9444]], "relaxed_in": "r²SCAN+U (U = 2.5 eV on Fe)", "starting_structure": "a calculated one from the Open Quantum Materials Database"}, "values": {"magnetic_order": "antiferromagnetic", "kind_of_order_is_decided_in_this_method": true, "net_moment_μB_per_formula_unit": 0.0, "site_moments_μB": {"Fe": [4.01, -4.01], "O": [0.16, -0.16, 0.0]}, "with_spin_orbit": {"sizes_of_spin_moments_μB": {"Fe": 4.01, "O": {"from": 0.0, "to": 0.16}}}, "without_it_on_the_same_k_points": {"sizes_of_spin_moments_μB": {"Fe": 4.01, "O": {"from": 0.0, "to": 0.16}}}, "list_of_orders": [{"order": "the ground state's order (spins opposed in 1/3 of the Fe–Fe pairs at 3.01 Å and none at 6.65 Å)", "energy_meV_per_magnetic_atom": -8.9}, {"order": "spins opposed in 1/3 of the Fe–Fe pairs at 3.01 Å and all at 6.65 Å", "energy_meV_per_magnetic_atom": -8.5}, {"order": "spins opposed in none of the Fe–Fe pairs at 3.01 Å and all at 6.65 Å", "energy_meV_per_magnetic_atom": -3.1}, {"order": "spins opposed in 2/3 of the Fe–Fe pairs at 3.01 Å and none at 6.65 Å", "energy_meV_per_magnetic_atom": -2.9}, {"order": "spins opposed in all of the Fe–Fe pairs at 3.01 Å and all at 6.65 Å", "energy_meV_per_magnetic_atom": 0.0}, {"order": "parallel spins", "energy_meV_per_magnetic_atom": 0}]}, "measured": ["Measured on BiFeO3 (perovskite): saturation moment per atom 0.01 μB (in a saturating field, 5 K, weak ferromagnetism of canted antiferromagnet, epitaxial film, SQUID magnetometry)."], "ground_state": {"method": "r²SCAN+U", "program": "dft", "energy_above_hull_meV_per_atom": 72}, "notes_on_the_results": {"notes": ["By their coarse meshes of k-points, the list's energies can be several meV off.", "The crystal's relaxation moved far from the starting structure.", "Another structure of this formula, a measured one (COD 2102909) in space group R3c, lies 69 meV per atom below the crystal.", "Spins are opposed in 1/3 of the Fe–Fe pairs at 3.01 Å. The spins form (101) layers 1.5 to 2.9 Å apart, two up and two down.", "This is the lowest state found from 14 collinear starts. The list's distances and energies, per Fe, are from rougher runs with fewer k-points, on the structure relaxed from parallel spins. With the two compared states relaxed and with the full k-points, this state lies 9.3 meV per Fe below parallel spins. The list leaves out further states, from −2.7 up."]}}